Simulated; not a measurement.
{"formula": "Ca3Th2ZrP6", "space_group": "C2/m", "property": "orbital make-up of the electronic states", "method": {"name": "r²SCAN, with Löwdin's projections of the states", "program": "our DFT code", "known_error": "In our tests on 61 crystals, our DFT code and VASP agreed within 0.05 eV on a centre and 1 point on a share nine times in ten, but another choice of orbitals often changes a share by 10 to 60% of itself, and typically moves a centre by 0.1 eV, or by 0.3 for an early metal's d and 0.7 for a metal's p."}, "notes": ["Our DFT code projects the states on free atoms' orbitals, made orthogonal by Löwdin's method, and our own script averages over energy, so counts and shares are approximate.", "A shell's centre is the mean energy of the middle 80% of its filled states, over all its element's atoms, and its marks are the means around their 10% and 90% points. Its count includes its share of the bonds, so a formally empty shell has one too.", "The shares of the highest filled and the lowest empty state are means over any states that are degenerate with them. Those within 0.3 eV can differ, since a flatter band nearby can outweigh that state.", "In reality the 5f states of Th are much changed by spin–orbit coupling and by correlation, which are left out, so their figures are only a rough guide.", "The rest of the states lies in shells that aren't named, such as most elements' outer s, or in no orbital, as between the atoms. Most metals' empty p shells aren't projected on, so their neighbours' counts and shares take in part of that weight.", "The empty d shell of Ca is projected on for the shares, and not for the counts.", "The d shells of Ca and Th are wide enough to take in part of the neighbours' states, so their weight in the filled states can be too high.", "The f shell of Th is empty in the free atom, so its count is mixed in from other states, and its weight in the filled states depends much on the projection.", "r²SCAN puts the empty f levels of Th too low, so their share of the lowest empty states can be too high.", "These states are calculated without spin–orbit coupling, which would split Th 5f and Th 6d."], "caution": "The crystal's structure or ground state is in some doubt; see the notes after the results.", "structure": {"cell": {"a": 7.09, "b": 12.283, "c": 7.102, "beta": 109.5}, "sites": [["Ca", "2a", 0, 0, 0], ["Ca", "4g", 0, 0.3321, 0], ["Th", "4h", 0, 0.1665, 0.5], ["Zr", "2d", 0, 0.5, 0.5], ["P", "4i", 0.2605, 0, 0.7324], ["P", "8j", 0.2367, 0.3411, 0.7336]], "relaxed_in": "r²SCAN", "starting_structure": "a calculated one from the Alexandria database"}, "values": {"filled_shells": {"Th 6d": {"electrons_per_atom": 2.5, "centre_eV": null, "lower_mark_eV": null, "upper_mark_eV": -1.1}, "Th 5f": {"electrons_per_atom": 0.6, "centre_eV": -1.2, "lower_mark_eV": -4.5, "upper_mark_eV": -0.4}, "Zr 4d": {"electrons_per_atom": 2.7, "centre_eV": null, "lower_mark_eV": null, "upper_mark_eV": -1.2}, "P 3p": {"electrons_per_atom": 4.2, "centre_eV": -1.77, "lower_mark_eV": -3.1, "upper_mark_eV": -0.6}}, "shares_within_0.3_eV_of_the_valence_band_top_percent": {"P 3p": 74, "Th 5f": 16, "Ca 3d": 4, "Th 6d": 3, "Zr 4d": 1, "the rest": 2}, "shares_within_0.3_eV_of_the_conduction_band_bottom_percent": {"Th 6d": 32, "Ca 3d": 27, "Zr 4d": 21, "P 3p": 11, "Th 5f": 3, "the rest": 6}, "shares_of_the_highest_filled_state_percent": {"P 3p": 78, "Th 5f": 20, "the rest": 2}, "shares_of_the_lowest_empty_state_percent": {"Th 6d": 36, "Ca 3d": 31, "Zr 4d": 23, "P 3p": 6, "the rest": 5}}, "ground_state": {"method": "r²SCAN", "program": "our DFT code", "energy_above_hull_meV_per_atom": 25, "magnetic_order": "none"}, "notes_on_the_results": {"notes": ["Part of Th 6d lies far down, among the s bands, which pull its lower mark down to −9.3 eV, and can pull its centre too, which comes out at −3.06 eV, so neither is given as a value.", "Part of Zr 4d lies far down, among the s bands, which pull its lower mark down to −7.0 eV, and can pull its centre too, which comes out at −2.39 eV, so neither is given as a value.", "Energies are from the valence-band top, and states are counted down to −12 eV, or −17 for Th 6d, Zr 4d and P 3p. A shell may have gaps between its marks, so its centre is a mean and needn't be a level. Weight in a distant band can pull a mark far out, and the centre too.", "The remaining notes are on the crystal's structure and ground state.", "In r²SCAN, a gap as narrow as this crystal's is often half the real one, or less."]}, "run_times": {"this_property": ["Our DFT code, r²SCAN single point with density of states, 2 runs (12 atoms, 5×5×5 k-mesh, 900-point k-mesh for the density of states): 40 to 82 s each on 16 vCPUs (Intel Xeon).", "Of these, the runs added for the analysis of the shells (methods run: r²SCAN) used 22 vCPU-minutes.", "Of these, the runs added for the analysis of the band edges (methods run: r²SCAN) used 11 vCPU-minutes.", "A calculation may also rest on runs that weren't added for it."]}}